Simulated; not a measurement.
{"formula": "SiC", "crystal": "4H-SiC", "space_group": "P6_3mc", "property": "how much a point defect lowers the lattice thermal conductivity", "of": {"defect": "Na on C's site", "site": "2b (0.3333, 0.6667, 0.4381)", "charge": 2, "unpaired_electrons": 1, "guest's_distance_from_that_site_in_r²SCAN_Å": 1.2, "masses_amu": {"Na": 23.0, "C": 12.0}, "1e20_per_cm3_as_percent_of_the_atoms": 0.1}, "series": ["Defects on C's site in 4H-SiC, at a charge of +2, as scatterers of heat", "Na on C's site in 4H-SiC, at each charge, as a scatterer of heat", "Na on C's site in different crystals, at a charge of +2, as a scatterer of heat"], "method": {"programs": "VASP 6.6.1 for the forces, phono3py 4.13 for three-phonon scattering and the Boltzmann equation, FourPhonon 1.3 for four-phonon scattering, and our own scripts for the sum over the three lowest branches, isotope scattering (by Tamura's formula), relaxations, force constants and T-matrix", "steps": ["The defect's spin and starting structure were taken from a separate search of ours in VASP, among several structures.", "It was relaxed in r²SCAN in supercells of 72 and 256 sites, and from r²SCAN's structure in HSE06 and in PBEsol in 72, each at that method's own lattice constants, in a uniform background charge, with its spin held. Since one k-point can distort a defect in the small supercell, r²SCAN relaxed it there with 3 symmetric ones, and the force that one alone then leaves was taken out of the other two methods' relaxations. Its distances and stretching constants are given for the large supercell in r²SCAN, and for the small one in the other two. ", "In each of those, force constants were calculated for the guest and its first neighbours, and for any far-moved or spin-bearing atoms and their neighbours, by moves of ±0.02 Å, with symmetry used for equivalent atoms. In r²SCAN's small supercell that was done for the nearest 21 atoms, out to about the second neighbours, and every method takes the outer ones' part from there. HSE06 and PBEsol take the change from the small supercell to the large one from r²SCAN. Further out, to about 8 Å, the change in the force constants comes from the defect's strain and the pure crystal's third-order constants.", "Each phonon's rate of scattering is the T-matrix's, which holds to all orders for one defect in an endless crystal (after Mingo and others, 2010). It's averaged over the defect's orientations, multiplied by the concentration, and added to the phonon's other rates. A rate that is given for a frequency is a weighted mean over the phonons within about 12% of it, each scaled to it as the fourth power (or within about 20% and as the square, for the pure crystal's). So near a sharp resonance it can be far from the rate at that very frequency. Mass and bonds interfere, so their separate parts don't add up to the whole. A resonance here is a frequency at which one scattering channel's phase shift rises through an odd multiple of π/2, where that channel scatters as strongly as it can. It may be sharp or very broad, and is counted only if the shift goes on by at least 0.1π before it falls back. The shifts are found with the crystal's spectrum smoothed over about 0.2% of its highest frequency, so a resonance that needs a sharper feature of that spectrum, such as a flat band's edge, isn't counted. In 200 tests on coarser grids of frequencies and wavevectors, 96% gave the same result within 3%. In the others the lowest resonance moved by up to 60%, or was found on only one grid.", "The pure crystal was relaxed in each method, at 0 K and with no thermal expansion. HSE06's was relaxed in r²SCAN with the hybrid's change in the forces and stress added, as found in a supercell of 72 atoms.", "Its harmonic force constants come from moving each atom by ±0.02 Å, in r²SCAN in a supercell of 256 atoms. HSE06's and PBEsol's are those, plus the method's own difference from r²SCAN in 72 atoms. Each supercell has one k-point, away from Γ, and a cutoff of 420 eV. The dipoles' long-range part has VASP's Born charges in PBEsol, and the electronic permittivity in r²SCAN from our DFT code. It's multiplied by 1.02 in HSE06 and 0.92 in PBEsol, as fitted to their distant force constants.", "Its third- and fourth-order constants were fitted to the forces in small, randomly shaken supercells, in r²SCAN and in PBEsol. HSE06 has no fit of its own. It takes r²SCAN's, with the third order multiplied by 1.03, the ratio of the two methods' cubic forces in one shaken supercell.", "The conductivity is the lattice's alone, with three-phonon, four-phonon and natural isotope scattering, and is a mean over directions unless one is named. Relaxation times were summed over a mesh of 3,703 wavevectors, except in the three lowest branches, which our own script summed over 6,000 distinct ones that crowd towards Γ. There the three- and four-phonon rates are interpolated, with the three-phonon ones near Γ calculated on meshes two and four times as fine. For longer waves than were calculated, both are taken to fall as the square of the frequency. What the full solution of the Boltzmann equation adds to the relaxation times' result was taken from a mesh of 1,125 wavevectors, and the tunnelling between branches was added."], "known_error": "This method missed our pass mark against measurements at 300 K. For 11 impurities that give few free carriers, r²SCAN's added thermal resistivity is typically off by a factor of 1.6, either way, where the mark was 1.5. The worst three are off by 2.5 to 3, and the conductivity itself typically by 22%. Of 21 pairs of their samples that differ clearly, 15 are in the right order. A twelfth impurity gave no result. It's much worse for dopants that give free carriers. For five in Si, 3C-SiC and GaN, the measured added resistivity is typically four times r²SCAN's, and can be far more, probably because the carriers' own scattering is left out. So these values aren't those of a crystal with that many free carriers. The change in the force constants is cut off beyond the nearest atoms, in every method alike. Against r²SCAN's own forces for a frozen sound wave, on ten dopants, that put the bonds' part of the scattering off by about 10% in the middle of the acoustic band, and by a typical factor of 1.5 (2.7 at worst) at the lowest frequencies tested, either way. Against published calculations of 12 defects, r²SCAN's added resistivity is within 40% for nine. For three shallow dopants it's about two to four times smaller than theirs, which we haven't explained."}, "results": {"r²SCAN": {"mean_conductivity_at_300_K_without_free_carriers_W_per_m_K": {"pure": 412, "1e17 per cm³": 409, "1e18 per cm³": 389, "1e19 per cm³": 298, "1e20 per cm³": 136, "1e21 per cm³": 44.0}, "defects_per_cm3_that_lower_it_by": {"a tenth": 2.1e+18, "half": 3.6e+19}, "with_1e20_defects_per_cm3": {"fall_at_300_K_percent": 67, "added_thermal_resistivity_at_300_K_m_K_per_kW": 4.9, "conductivity_at_300_K_with_part_of_the_scattering_W_per_m_K": {"the change of mass alone": 381, "the change of the bonds alone": 138}, "other_conductivities_W_per_m_K": {"across c, at 300 K": {"pure": 438, "with_defects": 137}, "along c, at 300 K": {"pure": 360, "with_defects": 134}, "at 200 K": {"pure": 898, "with_defects": 207}, "at 400 K": {"pure": 260, "with_defects": 106}, "at 600 K": {"pure": 150, "with_defects": 77.0}, "with boundaries that limit free paths to 20 nm, at 300 K": {"pure": 32.1, "with_defects": 22.8}, "with boundaries that limit free paths to 100 nm, at 300 K": {"pure": 93.8, "with_defects": 44.5}, "with boundaries that limit free paths to 1000 nm, at 300 K": {"pure": 233, "with_defects": 70.2}}, "below_which_half_of_the_heat_is_carried_by_relaxation_times_at_300_K": {"frequency_THz": {"pure": 5.1}, "free_path_nm": {"pure": 700}}, "mean_scattering_rates_of_phonons_at_300_K_per_ns": {"2 THz": {"by_their_mass_alone": 0.011, "by_their_bonds_alone": 1.5, "in_the_pure_crystal": 1.9}, "3 THz": {"by_the_defects": 73, "by_their_mass_alone": 0.057, "by_their_bonds_alone": 38, "in_the_pure_crystal": 6.6}, "4 THz": {"by_the_defects": 160, "by_their_mass_alone": 0.19, "by_their_bonds_alone": 150, "in_the_pure_crystal": 6.6}, "6 THz": {"by_the_defects": 140, "by_their_mass_alone": 1.2, "by_their_bonds_alone": 130, "in_the_pure_crystal": 22}, "8 THz": {"by_the_defects": 150, "by_their_mass_alone": 7.1, "by_their_bonds_alone": 130, "in_the_pure_crystal": 30}, "12 THz": {"by_the_defects": 150, "by_their_mass_alone": 6.0, "by_their_bonds_alone": 140, "in_the_pure_crystal": 100}}}, "lowest_resonance": {"frequency_THz": 3.4}, "the_guest's_neighbours": [{"to": "1 Si", "distance_Å": 2.3, "stretching_constant_eV_per_Å2": 8.4}, {"to": "2 C", "stretching_constant_eV_per_Å2": 2.0}, {"to": "2 Si", "distance_Å": 2.41, "stretching_constant_eV_per_Å2": 6.7}, {"to": "2 C", "stretching_constant_eV_per_Å2": 1.5}, {"to": "1 Si", "distance_Å": 3.04, "stretching_constant_eV_per_Å2": 1.1}], "C's_neighbours_in_the_pure_crystal": [{"to": "3 Si", "distance_Å": 1.88, "stretching_constant_eV_per_Å2": 10.3}, {"to": "1 Si", "distance_Å": 1.89, "stretching_constant_eV_per_Å2": 9.6}], "principal_stiffnesses_against_moving_that_atom_alone_eV_per_Å2": {"Na": [3.6, 10.3, 15.7], "C in the pure crystal": [25.0, 25.5, 25.5]}}, "HSE06": {"mean_conductivity_at_300_K_without_free_carriers_W_per_m_K": {"pure": 454, "1e17 per cm³": 451, "1e18 per cm³": 428, "1e19 per cm³": 320, "1e20 per cm³": 133, "1e21 per cm³": 39.6}, "defects_per_cm3_that_lower_it_by": {"a tenth": 2e+18, "half": 3e+19}, "with_1e20_defects_per_cm3": {"fall_at_300_K_percent": 71, "added_thermal_resistivity_at_300_K_m_K_per_kW": 5.3, "conductivity_at_300_K_with_part_of_the_scattering_W_per_m_K": {"the change of mass alone": 417, "the change of the bonds alone": 136}, "other_conductivities_W_per_m_K": {"across c, at 300 K": {"pure": 482, "with_defects": 134}, "along c, at 300 K": {"pure": 396, "with_defects": 131}, "at 200 K": {"pure": 973, "with_defects": 191}, "at 400 K": {"pure": 287, "with_defects": 107}, "at 600 K": {"pure": 165, "with_defects": 80.3}, "with boundaries that limit free paths to 20 nm, at 300 K": {"pure": 33.0, "with_defects": 23.5}, "with boundaries that limit free paths to 100 nm, at 300 K": {"pure": 98.2, "with_defects": 46.4}, "with boundaries that limit free paths to 1000 nm, at 300 K": {"pure": 251, "with_defects": 72.8}}, "below_which_half_of_the_heat_is_carried_by_relaxation_times_at_300_K": {"frequency_THz": {"pure": 5.1}, "free_path_nm": {"pure": 820}}, "mean_scattering_rates_of_phonons_at_300_K_per_ns": {"2 THz": {"by_the_defects": 3.9, "by_their_mass_alone": 0.011, "by_their_bonds_alone": 3.2, "in_the_pure_crystal": 1.8}, "3 THz": {"by_the_defects": 390, "by_their_mass_alone": 0.058, "by_their_bonds_alone": 350, "in_the_pure_crystal": 6.0}, "4 THz": {"by_the_defects": 72, "by_their_mass_alone": 0.19, "by_their_bonds_alone": 49, "in_the_pure_crystal": 5.9}, "6 THz": {"by_the_defects": 130, "by_their_mass_alone": 1.2, "by_their_bonds_alone": 130, "in_the_pure_crystal": 20}, "8 THz": {"by_the_defects": 150, "by_their_mass_alone": 7.3, "by_their_bonds_alone": 130, "in_the_pure_crystal": 30}, "12 THz": {"by_the_defects": 150, "by_their_mass_alone": 6.1, "by_their_bonds_alone": 140, "in_the_pure_crystal": 91}}}, "lowest_resonance": {"frequency_THz": 2.9}, "the_guest's_neighbours": [{"to": "1 Si", "distance_Å": 2.28, "stretching_constant_eV_per_Å2": 8.8}, {"to": "2 C", "stretching_constant_eV_per_Å2": 2.0}, {"to": "2 Si", "stretching_constant_eV_per_Å2": 7.0}, {"to": "2 C", "stretching_constant_eV_per_Å2": 1.6}, {"to": "1 Si", "distance_Å": 3.01, "stretching_constant_eV_per_Å2": 1.3}], "C's_neighbours_in_the_pure_crystal": [{"to": "3 Si", "distance_Å": 1.88, "stretching_constant_eV_per_Å2": 10.8}, {"to": "1 Si", "distance_Å": 1.89, "stretching_constant_eV_per_Å2": 10.1}], "principal_stiffnesses_against_moving_that_atom_alone_eV_per_Å2": {"Na": [3.4, 9.7, 15.6], "C in the pure crystal": [25.8, 26.3, 26.3]}}, "PBEsol": {"mean_conductivity_at_300_K_without_free_carriers_W_per_m_K": {"pure": 415, "1e17 per cm³": 412, "1e18 per cm³": 389, "1e19 per cm³": 290, "1e20 per cm³": 126, "1e21 per cm³": 39.4}, "defects_per_cm3_that_lower_it_by": {"a tenth": 1.9e+18, "half": 3.1e+19}, "with_1e20_defects_per_cm3": {"fall_at_300_K_percent": 70, "added_thermal_resistivity_at_300_K_m_K_per_kW": 5.5, "conductivity_at_300_K_with_part_of_the_scattering_W_per_m_K": {"the change of mass alone": 383, "the change of the bonds alone": 128}, "other_conductivities_W_per_m_K": {"across c, at 300 K": {"pure": 440, "with_defects": 127}, "along c, at 300 K": {"pure": 363, "with_defects": 125}, "at 200 K": {"pure": 888, "with_defects": 184}, "at 400 K": {"pure": 262, "with_defects": 99.8}, "at 600 K": {"pure": 151, "with_defects": 73.7}, "with boundaries that limit free paths to 20 nm, at 300 K": {"pure": 31.6, "with_defects": 22.5}, "with boundaries that limit free paths to 100 nm, at 300 K": {"pure": 92.0, "with_defects": 43.7}, "with boundaries that limit free paths to 1000 nm, at 300 K": {"pure": 230, "with_defects": 67.9}}, "below_which_half_of_the_heat_is_carried_by_relaxation_times_at_300_K": {"frequency_THz": {"pure": 4.9}, "free_path_nm": {"pure": 850}}, "mean_scattering_rates_of_phonons_at_300_K_per_ns": {"2 THz": {"by_the_defects": 3.0, "by_their_mass_alone": 0.013, "by_their_bonds_alone": 2.5, "in_the_pure_crystal": 2.2}, "3 THz": {"by_the_defects": 350, "by_their_mass_alone": 0.067, "by_their_bonds_alone": 200, "in_the_pure_crystal": 6.0}, "4 THz": {"by_the_defects": 45, "by_their_mass_alone": 0.23, "by_their_bonds_alone": 120, "in_the_pure_crystal": 5.8}, "6 THz": {"by_the_defects": 86, "by_their_mass_alone": 1.5, "by_their_bonds_alone": 110, "in_the_pure_crystal": 23}, "8 THz": {"by_the_defects": 140, "by_their_mass_alone": 9.0, "by_their_bonds_alone": 130, "in_the_pure_crystal": 35}, "12 THz": {"by_the_defects": 150, "by_their_mass_alone": 5.5, "by_their_bonds_alone": 140, "in_the_pure_crystal": 100}}}, "lowest_resonance": {"frequency_THz": 3.0}, "the_guest's_neighbours": [{"to": "1 Si", "distance_Å": 2.29, "stretching_constant_eV_per_Å2": 8.4}, {"to": "2 Si", "distance_Å": 2.4, "stretching_constant_eV_per_Å2": 6.7}, {"to": "2 C"}, {"to": "2 C", "distance_Å": 2.44, "stretching_constant_eV_per_Å2": 1.3}, {"to": "1 Si", "distance_Å": 2.99, "stretching_constant_eV_per_Å2": 1.3}], "C's_neighbours_in_the_pure_crystal": [{"to": "3 Si", "distance_Å": 1.88, "stretching_constant_eV_per_Å2": 10.4}, {"to": "1 Si", "distance_Å": 1.9, "stretching_constant_eV_per_Å2": 9.7}], "principal_stiffnesses_against_moving_that_atom_alone_eV_per_Å2": {"Na": [3.0, 9.0, 14.5], "C in the pure crystal": [23.9, 24.5, 24.5]}}}, "structure": {"host": {"cell_in_Å": {"r²SCAN": {"a": 3.076, "c": 10.071}, "HSE06": {"a": 3.069, "c": 10.048}, "PBEsol": {"a": 3.079, "c": 10.08}}, "sites_in_r²SCAN": [["Si", "2a", 0.0, 0.0, 0.0], ["Si", "2b", 0.3333, 0.6667, 0.25], ["C", "2a", 0.0, 0.0, 0.1874], ["C", "2b", 0.3333, 0.6667, 0.4381]], "starting_structure": "a calculated one from the Alexandria database"}, "the_guest's_place_in_r²SCAN_as_fractions_of_the_cell": [0.976, 0.487, 0.366], "nearby_atoms_in_r²SCAN_in_Å_from_the_guest_with_x_along_a_and_y_in_the_plane_of_a_and_b": [["Na", 0.0, 0.0, 0.0], ["Si", 0.89, 0.52, -2.05], ["C", -2.22, 0.5, 0.74], ["C", -0.68, -2.17, 0.74], ["Si", 0.9, -1.6, 1.56], ["Si", -0.93, 1.58, 1.56], ["C", 0.83, -1.33, -1.84], ["C", -0.74, 1.39, -1.84], ["Si", -0.71, -2.23, -1.21], ["Si", -2.29, 0.5, -1.21], ["Si", -2.26, -1.3, 1.38], ["Si", 2.33, 1.35, 1.4], ["C", -2.24, -1.29, -1.79], ["C", -0.72, 3.18, 0.73], ["C", 2.39, -2.21, 0.73]]}, "notes": {"on all the methods": ["These values are for this defect alone, spread at random, with no clusters or precipitates. The higher concentrations may be far more than the crystal can dissolve.", "A charged defect comes with free carriers or with other defects that balance its charge, and their own scattering is left out, as is any heat that carriers conduct. For a shallow dopant, the free carriers can scatter more than the dopant does.", "The charge's pull on the ions is included only within the supercell. In 16 tests in r²SCAN, carrying it on to 11 Å by Coulomb's law typically raised the added resistivity by about 10% (from −4 to +21%), so it's probably a little low here, unless other charges screen that pull. The rates at the lowest frequencies typically rose by half, and at most nearly threefold, while some others fell. In 56 more tests it moved the lowest resonance by over 10% in about a tenth, and at most by a factor of two.", "Scattering by the defect's spin, or by its hopping between equivalent distortions, is left out.", "In r²SCAN the guest has moved 1.2 Å off the site of the C that it replaces, so it isn't a plain substitution, and is more like an interstitial beside a vacancy.", "Spin–orbit coupling is left out.", "In r²SCAN, the added resistivity at 1e20 per cm³ changes by 3.8% without the finest mesh of wavevectors, by relaxation times, and by 0.87% if the second neighbours' own force constants come from the strain alone.", "In the small supercell, one k-point leaves a force of up to 0.23 eV/Å in r²SCAN on the structure that was relaxed with several. So the defect feels its periodic images strongly there, and the other methods' differences from r²SCAN are less sure.", "The pure crystal's own force constants and scattering rates were calculated once beforehand, in 392 core-hours, which the runs below leave out.", "VASP prints its BRMIX warning once in a charged cell's first, rough run, since that starts from neutral atoms' density. That one is harmless."], "on HSE06": ["One distortion of the atoms around the defect is nearly unstable, with 4.7% of its stiffness in the pure crystal. Small errors in the force constants then matter much, so these values are rough."], "on PBEsol": ["One distortion of the atoms around the defect is nearly unstable, with 4.3% of its stiffness in the pure crystal. Small errors in the force constants then matter much, so these values are rough.", "Its highest filled level lies only 0.39 eV below the lowest empty one of that spin. The force constants are sensitive to that gap, and phonons may also scatter by exciting the electrons, which is left out."]}, "run_times": ["r²SCAN relaxation in VASP, 5 runs (72 to 256 atoms): 335 to 6,140 s each on 32 vCPUs (AMD EPYC).", "r²SCAN relaxation in VASP (72 atoms): 500 s on 16 vCPUs (AMD EPYC).", "r²SCAN force constants in VASP, 3 runs (72 atoms): 1,507 to 1,649 s each on 16 vCPUs (AMD EPYC, Intel Xeon).", "the change in the force constants, and the supercell's stability, 4 runs: 1 to 2 s each on 4 vCPUs (AMD EPYC, Intel Xeon).", "r²SCAN force constants in VASP, 9 runs (256 atoms): 3,097 to 7,200 s each on 32 vCPUs (AMD EPYC, Intel Xeon).", "the T-matrix, and the Boltzmann equation in phono3py, 3 runs: 248 to 302 s each on 16 vCPUs (AMD EPYC, Intel Xeon).", "the scattering's phase shifts, for any resonances, 3 runs: 90 to 93 s each on 16 vCPUs (AMD EPYC, Intel Xeon).", "HSE06 relaxation in VASP (72 atoms): 834 s on 16 vCPUs (AMD EPYC).", "HSE06 single point, with the orbitals' phases, in VASP (72 atoms): 205 s on 16 vCPUs (AMD EPYC).", "HSE06 force constants in VASP, 5 runs (72 atoms): 900 to 2,367 s each on 16 vCPUs (AMD EPYC).", "PBEsol relaxation in VASP (72 atoms): 270 s on 16 vCPUs (AMD EPYC).", "PBEsol force constants in VASP (72 atoms): 2,219 s on 16 vCPUs (AMD EPYC)."]}